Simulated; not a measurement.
{"formula": "HfZrCo2", "space_group": "Fm-3m", "property": "Bader charges", "method": {"name": "r²SCAN, with Bader's analysis of the density", "program": "our DFT code", "known_error": "In our tests on over 100 crystals, our DFT code's and VASP's mean charges of an element differed by 0.01 e in the median, and by about 0.3 e at most, in perchlorates, where our DFT code's match a calculation with all the electrons."}, "notes": ["A Bader charge is not an oxidation state: in a salt it's usually smaller, and in an alloy it also counts how the atoms share the space.", "Our own script averages the atoms' charges, and gives any maximum of the density on a bond between two like atoms of a non-metal or metalloid to those atoms.", "Electrons between the atoms, as in an electride, count as an atom's unless the density has a maximum there.", "The values leave out spin–orbit coupling.", "The remaining notes are on the crystal's structure and ground state.", "r²SCAN puts the magnetic metals Cr, Fe and Co too low in energy beside many of their compounds, so one that has been made can seem unstable, most of all where that element is among its competing phases.", "r²SCAN can give a metal moments that are too large, or that the real one lacks, and can choose the wrong order."], "values": {"mean_charges_e": {"Hf": 1.33, "Zr": 1.39, "Co": -1.36}, "mean_basin_volumes_Å3": {"Hf": 14.5, "Zr": 14.0, "Co": 18.2}}, "structure": {"cell": {"a": 6.378}, "sites": [["Hf", "4a", 0, 0, 0], ["Zr", "4b", 0.5, 0.5, 0.5], ["Co", "8c", 0.25, 0.25, 0.25]], "relaxed_in": "r²SCAN", "starting_structure": "a calculated one from the Materials Project"}, "ground_state": {"method": "r²SCAN", "program": "our DFT code", "energy_above_hull_meV_per_atom": 3, "magnetic_order": "ferromagnetic"}, "run_times": {"this_property": ["Our DFT code, r²SCAN single point with Bader charges (4 atoms, 3,456 k-points, spin-polarised): 47 s on 4 vCPUs (AMD EPYC)."]}}